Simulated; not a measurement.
{"formula": "As2O5", "space_group": "P2_12_12_1", "property": "relaxed structure and ground state", "method": {"name": "revPBE+D3", "program": "dft", "in_general": "The crystal is relaxed with density functional theory in a plane-wave PAW code, using revPBE+D3, with spin. That is revPBE, a GGA functional, with the D3(BJ) correction for dispersion forces. DFT starts from a learned potential's guess (PET-MAD or PET-OMat) where that lies near the starting structure, and from the starting structure too where the guess goes far. A few collinear magnetic orders are tried wherever a moment survives, and the relaxation keeps the starting symmetry unless such an order lowers it. All this is at 0 K, for perfectly ordered crystals, without zero-point energy, spin–orbit coupling or a Hubbard U."}, "values": {"volume_Å3_per_atom": 12.46, "density_g_per_cm3": 4.38, "formation_energy_eV_per_atom": -0.985, "band_gap_eV": 1.86, "least_direct_gap_eV": 1.88, "magnetic_order": "none"}, "structure": {"cell": {"a": 4.693, "b": 8.472, "c": 8.773}, "sites": [["As", "4a", 0.1111, 0.0308, 0.2837], ["As", "4a", 0.1199, 0.6534, 0.9017], ["O", "4a", 0.051, 0.0012, 0.4759], ["O", "4a", 0.0831, 0.3225, 0.5341], ["O", "4a", 0.1545, 0.1186, 0.7519], ["O", "4a", 0.191, 0.5251, 0.3251], ["O", "4a", 0.2169, 0.2221, 0.2476]], "relaxed_in": "revPBE+D3", "starting_structure": "a measured one from the Crystallography Open Database", "before_relaxation": {"space_group": "P2_12_12_1", "cell": {"a": 4.626, "b": 8.45, "c": 8.646}, "sites": [["As", "4a", 0.116, 0.0326, 0.2836], ["As", "4a", 0.1216, 0.6525, 0.9015], ["O", "4a", 0.05, 0.0061, 0.4743], ["O", "4a", 0.0951, 0.3166, 0.5403], ["O", "4a", 0.1329, 0.1061, 0.7547], ["O", "4a", 0.1683, 0.5155, 0.3324], ["O", "4a", 0.2112, 0.2257, 0.251]]}}, "measured": ["Measured at an unlisted temperature: a = 4.626 Å, b = 8.450 Å and c = 8.646 Å (Jansen, Angewandte Chemie, 1977; COD 9012846). The relaxed volume is 3.2% larger. In the measured cell, the relaxed fractional coordinates put every atom within 0.15 Å of its measured place."], "notes_on_the_results": {"notes": ["Relaxed As₂O₅: space group P2_12_12_1, 28 atoms in the primitive cell, 12.46 Å³ per atom, 4.38 g/cm³", "Neighbours: As1 has 4 O at 1.70 to 1.73 Å [AsO₄ tetrahedron, angles 99 to 119°]. As2 has 6 O at 1.81 to 1.89 Å [AsO₆ octahedron, angles 81 to 98°]. O1, O2, O3, O4 and O5 have 2 As at 1.70 to 1.89 Å (121 to 134° apart).", "Formation energy: −0.985 eV per atom, from grey As (space group R-3m) and O₂ molecules.", "Magnetism: no moments survive from a start with parallel spins.", "Band gap (revPBE+D3): 1.86 eV, indirect, from the zone-boundary point k = (0, 0.5, 0.5) to Γ. The least direct gap is 1.88 eV, at Γ. Here k is in the reciprocal axes of the conventional cell."]}, "run_times": {"this_calculation": ["revPBE+D3 single point, 2 runs (28 atoms): 51 s (108 k-points) and 54 s (45 k-points, spin-polarised) on 4 vCPUs (AMD EPYC).", "revPBE+D3 relaxation (28 atoms, 45 k-points, 7 steps): 9 s on 16 vCPUs (AMD EPYC).", "revPBE+D3 single point with band energies (28 atoms, 24 k-points, bands at 53 k-points): 57 s on 16 vCPUs (Intel Xeon).", "revPBE+D3 single point with band energies (28 atoms, 24 k-points, bands at 9 k-points): 30 s on 4 vCPUs (AMD EPYC).", "s-dftd3, D3 dispersion energies at several volumes (28 atoms): 1 s on 4 vCPUs (AMD EPYC).", "Together these used 27 vCPU-minutes."]}}